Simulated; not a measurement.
{"formula": "MgCdO2", "space_group": "I-42d", "property": "Bader charges", "method": {"name": "r²SCAN, with Bader's analysis of the density", "program": "our DFT code", "known_error": "In our tests on over 100 crystals, our DFT code's and VASP's mean charges of an element differed by 0.01 e in the median, and by about 0.3 e at most, in perchlorates, where our DFT code's match a calculation with all the electrons."}, "notes": ["A Bader charge is not an oxidation state: in a salt it's usually smaller, and in an alloy it also counts how the atoms share the space.", "Our own script averages the atoms' charges, and gives any maximum of the density on a bond between two like atoms of a non-metal or metalloid to those atoms.", "The remaining notes are on the crystal's structure and ground state.", "The gap of an oxide of Zn, Cd, In or tetravalent Sn in r²SCAN is often half the real one."], "caution": "The crystal's structure or ground state is in some doubt; see the notes after the results.", "values": {"mean_charges_e": {"Mg": 1.73, "Cd": 1.17, "O": -1.45}, "mean_basin_volumes_Å3": {"Mg": 5.1, "Cd": 17.2, "O": 16.5}}, "structure": {"cell": {"a": 4.856, "c": 9.39}, "sites": [["Mg", "4a", 0, 0, 0], ["Cd", "4b", 0, 0, 0.5], ["O", "8d", 0.2089, 0.25, 0.125]], "relaxed_in": "r²SCAN", "starting_structure": "a calculated one from the Alexandria database"}, "ground_state": {"method": "r²SCAN", "program": "our DFT code", "energy_above_hull_meV_per_atom": 111, "magnetic_order": "none"}, "notes_on_the_results": {"notes": ["The remaining notes are on the crystal's structure and ground state.", "Another structure of this formula, one from OQMD in space group R-3m, lies 53 meV per atom below the crystal."]}, "run_times": {"this_property": ["Our DFT code, r²SCAN single point with Bader charges (8 atoms, 400 k-points): 11 s on 4 vCPUs (AMD EPYC)."]}}